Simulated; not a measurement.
{"formula": "EuRuB4", "space_group": "Pbam", "property": "magnetic moments under pressure", "method": {"name": "r²SCAN, from cells of slightly less and more volume with the shape and atoms relaxed, at 0 K", "program": "dft", "known_error": "In our tests of r²SCAN on three strongly magnetic metals, the net moment's fall with pressure was within 12% of the measured one in two of them, but three times too small in YFe₂, and in 29 crystals whose d ln m/d ln V was 1 or more, another meta-GGA found no magnetic order in half, and typically differed by a factor of two in the rest."}, "notes": ["The remaining notes are on the crystal's structure and ground state.", "r²SCAN puts Eu's filled 4f levels too high, which narrows the gap of a compound of divalent Eu or closes it, and its volume can be 5% too small. It also binds trivalent Eu too weakly, by about 0.6 eV for each Eu atom beyond its usual error, in our test against measurement.", "r²SCAN can choose the wrong magnetic order in a metal."], "caution": "The crystal's structure or ground state is in some doubt; see the notes after the results.", "values": {"log_moment_slope_with_log_volume": 0.11, "hydrostatic_bulk_modulus_GPa": 205}, "structure": {"cell": {"a": 6.016, "b": 11.653, "c": 3.578}, "sites": [["Eu", "4g", 0.1272, 0.1504, 0], ["Ru", "4g", 0.1356, 0.4108, 0], ["B", "4h", 0.0247, 0.6899, 0.5], ["B", "4h", 0.1115, 0.5461, 0.5], ["B", "4h", 0.1387, 0.9688, 0.5], ["B", "4h", 0.2165, 0.8159, 0.5]], "relaxed_in": "r²SCAN", "starting_structure": "a calculated one from the Materials Project"}, "ground_state": {"method": "r²SCAN", "program": "dft", "energy_above_hull_meV_per_atom": 33, "magnetic_order": "ferromagnetic"}, "notes_on_the_results": {"notes": ["With 2% less and more volume (steps of 0.02 in ln V), and the shape and atoms relaxed, in the same magnetic order, the pressure changes by +4.28 and −3.93 GPa, which is a bulk modulus of 205 GPa. Each 1% of volume changes a by 0.32%, b by 0.32% and c by 0.35%.", "The integral of the spin density's size, which is 1.17 μB per atom, changes by −0.22% when squeezed and by +0.23% when stretched, so d ln m/d ln V is 0.11. The net moment changes by −0.007 and +0.006 μB per formula unit.", "The remaining notes are on the crystal's structure and ground state.", "Its Eu has a moment of about 6 μB, which marks it as trivalent, or nearly so. The real trivalent ion has no moment in its ground state, since its orbital moment, which is left out here, cancels its spin. r²SCAN also puts its one empty majority-spin 4f level at or just above the Fermi level, which closes any real gap or makes it far too narrow."]}, "run_times": {"this_property": ["r²SCAN relaxation in a fixed cell, 6 runs (24 atoms, 360 k-points, spin-polarised): from 42 s (2 steps) to 85 s (4 steps) on 16 vCPUs (AMD EPYC), summing to 5.9 min."]}}